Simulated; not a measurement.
{"formula": "Ca2PaPuAs4", "space_group": "P2/m", "property": "relaxed structure and formation energy", "method": {"name": "r²SCAN+rVV10", "program": "dft", "known_error": "On compounds of Pa to Cm in our tests, with or without rVV10, it missed over 50 measured formation enthalpies by 0.07 to 0.08 eV per atom and 147 volumes by 2.2% on average."}, "notes": ["A learned potential took the relaxation's first steps, and DFT finished it. No distortion of lower symmetry was looked for, except any that an order of spins or orbitals brings, so the crystal may be unstable against one.", "The values with spin–orbit coupling rest on a further run, with no atom moved and the spins started along c. All the others leave it out. With Pa to Cm we haven't tested the coupling's effect on the formation energy against measurement, and it can differ much between functionals and between programs.", "The hull is built from a list of measured and predicted phases of these elements, in the same method. Most of those were relaxed by a learned potential and then loosely by DFT, which in a few left the potential's cell as it was.", "In our tests the cohesive energies of Th to Cm missed by up to 1 eV per atom.", "The density takes Pu's mass number as 244.", "A label such as Ca1 counts that element's sites, in the structure's order.", "Through its 6 As, Ca1 shares edges with 6 Ca, 4 Pa and 2 Pu, and corners with 6 Pu. Through its 6 As, Ca2 shares edges with 6 Ca, 2 Pa and 4 Pu, and corners with 6 Pa. Through its 6 As, Pa shares edges with 6 Ca, 2 Pa and 4 Pu, and corners with 6 Ca. Through its 6 As, Pu shares edges with 6 Ca, 4 Pa and 2 Pu, and corners with 6 Ca.", "Our list of phases has no other structure of this formula, so none was compared.", "Few compounds of Pa have been made, so a missing competing phase is likelier than usual.", "A partly filled 5f shell has several states in r²SCAN, and a calculation can end in one that is up to 0.1 eV per atom above the lowest, with another gap and another ranking of the magnetic orders. In our tests, r²SCAN's volumes for metals with moments on plutonium ran from 6% too small to 10% too large.", "The moments on plutonium are the spins alone, without the orbital moment, which opposes the spin and is usually as large or larger. The real moments on plutonium, and their order, may be quite different, and in many such metals they vanish. With five 5f electrons plutonium's real moment is about 1 μB at most, and with six it is zero, so a larger spin here doesn't mean a larger real moment.", "Protactinium and plutonium have no stable isotopes, so this crystal is radioactive.", "r²SCAN+rVV10 can give a metal moments that are too large, or that the real one lacks, and can choose the wrong order."], "caution": "Some of these results are doubtful; see the notes after them.", "structure": {"cell": {"a": 7.207, "b": 4.197, "c": 7.254, "beta": 109.45}, "sites": [["Ca", "1a", 0, 0, 0], ["Ca", "1f", 0, 0.5, 0.5], ["Pa", "1e", 0.5, 0.5, 0], ["Pu", "1g", 0.5, 0, 0.5], ["As", "2m", 0.267, 0, 0.7637], ["As", "2n", 0.2654, 0.5, 0.2442]], "relaxed_in": "r²SCAN+rVV10", "before_relaxation": {"source": "a calculated one from the Alexandria database", "space_group": "P2/m", "cell": {"a": 7.239, "b": 4.214, "c": 7.274, "beta": 109.73}, "sites": [["Ca", "1a", 0, 0, 0], ["Ca", "1f", 0, 0.5, 0.5], ["Pa", "1e", 0.5, 0.5, 0], ["Pu", "1g", 0.5, 0, 0.5], ["As", "2m", 0.2681, 0, 0.7628], ["As", "2n", 0.2694, 0.5, 0.2505]]}}, "values": {"formation_energy_eV_per_atom": -1.408, "energy_above_hull_meV_per_atom": 7, "cohesive_energy_eV_per_atom": 4.81, "band_gap_eV": 0.0, "states_at_fermi_level_per_eV_per_atom": 0.02, "unenhanced_sommerfeld_coefficient_mJ_per_K2_per_mol_of_atoms": 0.05, "density_g_per_cm3": 6.86, "volume_Å3_per_atom": 25.86, "magnetic_order": "ferromagnetic", "kind_of_order_is_decided_in_this_method": false, "net_moment_μB_per_formula_unit": 5.0, "formation_energy_with_spin_orbit_eV_per_atom": -1.415, "band_gap_with_spin_orbit_eV": 0.0, "states_at_fermi_level_with_spin_orbit_per_eV_per_atom": 0.1, "dimensions_of_bonding": 3, "is_polar": false, "nearest_neighbours_Å": {"Pa–As": 2.83, "Pu–As": 2.94, "Ca–As": 2.97}, "neighbours": {"Ca1": "6 As (2 at 2.97 and 4 at 2.99 Å) [CaAs₆ octahedron, angles 86 to 94°]", "Ca2": "6 As (4 at 3.05 and 2 at 3.08 Å) [CaAs₆ octahedron, angles 87 to 93°]", "Pa": "6 As (2 at 2.83 and 4 at 2.87 Å) [PaAs₆ octahedron, angles 86 to 94°]", "Pu": "6 As at 2.94 Å [PuAs₆ octahedron, angles 86 to 94°]", "As1": "2 Pa at 2.87 Å, 1 Pu at 2.94 Å and 3 Ca (1 at 2.97 and 2 at 3.05 Å)", "As2": "1 Pa at 2.83 Å, 2 Pu at 2.94 Å and 3 Ca (2 at 2.99 and 1 at 3.08 Å)"}, "lowest_mixture_of_other_formulas": [{"formula": "Ca2PaAs3", "space_group": "Fddd", "share_of_atoms": 0.7, "formation_energy_eV_per_atom": -1.43, "structure_is_from": "Alexandria"}, {"formula": "CaPu5As6", "space_group": "C2/m", "share_of_atoms": 0.2, "formation_energy_eV_per_atom": -1.378, "structure_is_from": "Alexandria"}, {"formula": "PaPu5As6", "space_group": "C2/m", "share_of_atoms": 0.1, "formation_energy_eV_per_atom": -1.389, "structure_is_from": "Alexandria"}], "energy_above_that_mixture_meV_per_atom": 7}, "notes_on_the_results": {"notes": ["The states at the Fermi level are averaged over about 0.1 eV. Its bands overlap so little that this average may be what gives it most of them, so they and the Sommerfeld coefficient are only rough.", "The formation energy is relative to fcc Ca, tetragonal Pa, distorted δ-Pu (not its usual form, antiferromagnetic in r²SCAN+rVV10, unlike the real metal) and grey As.", "The magnetic order is undecided, since the lowest states are too close to rank with confidence.", "Any gap is under 0.05 eV, as the valence and conduction bands touch or nearly do. They are at most 0.03 eV apart. DFT can miss strong correlation in the 5f bands of protactinium and plutonium, so the real states at the Fermi level may be quite different.", "With spin–orbit coupling it has no gap, as the valence and conduction bands, of both spins together, overlap by at least 0.18 eV.", "Its bands, in r²SCAN+rVV10, touch or overlap only slightly, and that functional can close a real gap."]}, "run_times": {"relaxation_and_ground_state": ["The learned potential PET-OMat, first guess at the structure, which DFT may not use (8 atoms): 7 s on 4 vCPUs (Intel Xeon).", "r²SCAN+rVV10 single point (8 atoms, 48 k-points, spin-polarised): 2.7 min on 4 vCPUs (Intel Xeon).", "r²SCAN+rVV10 single point, 17 runs (spin-polarised): from 24 s (8 atoms, 144 k-points, light settings) to 5.7 min (16 atoms, 216 k-points) on 16 vCPUs, summing to 28 min.", "r²SCAN+rVV10 relaxation (8 atoms, 200 k-points, spin-polarised, 6 steps): 3.9 min on 16 vCPUs (Intel Xeon).", "r²SCAN+rVV10 single point with band energies, 3 runs (8 atoms, 432 k-points, spin-polarised): from 2.8 min (bands at 5 k-points) to 3.4 min (bands at 299 k-points) on 16 vCPUs (Intel Xeon), summing to 9.5 min.", "r²SCAN+rVV10 single point with density of states (8 atoms, 96 k-points, 768-point k-mesh for the density of states, spin-polarised): 69 s on 16 vCPUs (Intel Xeon).", "r²SCAN+rVV10+SOC single point with density of states (8 atoms, 96 k-points, 768-point k-mesh for the density of states): 10 min on 16 vCPUs (Intel Xeon).", "r²SCAN+rVV10+SOC single point with band energies (8 atoms, 96 k-points, bands at 14 k-points): 7.3 min on 16 vCPUs (Intel Xeon).", "Together these used 16 vCPU-hours."]}}